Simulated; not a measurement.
{"formula": "RbK2GdCr2O8", "space_group": "C2", "property": "lattice thermal conductivity", "of": {"temperature_K": 300}, "method": {"name": "harmonic phonons by finite displacements in r²SCAN+U", "program": "Our DFT code for the forces and phonopy 4.13 for the interpolation, with our own scripts for the force constants and sums", "known_error": "In our tests of r²SCAN, 11 of 136 crystals with a measured structure had an imaginary mode, and in 7 crystals whose lowest mode was at 20i to 73i cm⁻¹, VASP's lay within 9 cm⁻¹ of it."}, "notes": ["Wavevectors q are in the reciprocal axes of the conventional cell.", "The remaining notes are on the crystal's structure and ground state.", "In our tests on oxides, the gap in r²SCAN with a U missed measured ones by 0.5 eV on average, and was about as often too wide as too narrow.", "r²SCAN+U can choose the wrong magnetic order, or give one to a crystal that really has none.", "With a U, an order of the d orbitals can distort a crystal far more than it really does."], "caution": "Some of these results are doubtful; see the notes after them.", "structure": {"cell": {"a": 10.264, "b": 5.935, "c": 7.618, "beta": 90.05}, "sites": [["Rb", "2a", 0, 0, 0], ["K", "4c", 0.1674, 0.5209, 0.3192], ["Gd", "2b", 0, 0.0199, 0.5], ["Cr", "4c", 0.1663, 0.5233, 0.7639], ["O", "4c", 0.0882, 0.2904, 0.6839], ["O", "4c", 0.0885, 0.7556, 0.6732], ["O", "4c", 0.1686, 0.5582, 0.976], ["O", "4c", 0.1792, 0.0247, 0.3252]], "relaxed_in": "r²SCAN+U (U = 1 eV on Cr)", "starting_structure": "a calculated one from the Open Quantum Materials Database"}, "values": {"conductivity_W_per_m_K": null}, "ground_state": {"method": "r²SCAN+U", "program": "our DFT code", "energy_above_hull_meV_per_atom": 73, "magnetic_order": "ferromagnetic", "kind_of_order_is_decided_in_this_method": false}, "notes_on_the_results": {"notes": ["No conductivity was calculated, since the Boltzmann equation needs every phonon to be real.", "There are imaginary modes at 1 of the 6 wavevectors that were calculated. The lowest calculated mode is 18i cm⁻¹ at q = (0, 0, 1/2). It has 51% of its kinetic energy on O and 43% on Rb, and moves the atoms mostly along a. O moves furthest. So the crystal would probably distort at 0 K, unless zero-point motion prevents it. Heat can make such a structure stable, which harmonic phonons can't show.", "Its d or f orbitals are ordered, and how its modes split depends on which of their states the search found.", "The remaining notes are on the crystal's structure and ground state.", "The crystal's relaxation began in space group P-3m1 with 14 atoms in the primitive cell, and didn't keep that symmetry.", "The magnetic order is undecided, since the lowest states are too close to rank with confidence."]}, "run_times": {"this_property": ["Our DFT code, r²SCAN+U single point, 193 runs (spin-polarised): from 27 s (14 atoms, 256 k-points) to 5.7 min (28 atoms, 128 k-points) on 16 vCPUs, summing to 8.0 h.", "Our DFT code, PBEsol+U single point, 4 runs (14 atoms, spin-polarised): from 19 s (24 k-points, light settings) to 37 s (48 k-points) on 4 vCPUs (Intel Xeon), summing to 1.8 min.", "Our DFT code, PBEsol+U single point, 2 runs (14 atoms, spin-polarised): 21 s (180 k-points) and 25 s (192 k-points) on 16 vCPUs (Intel Xeon).", "Our DFT code, PBEsol+U search for the lowest filling of the orbitals, 2 runs (14 atoms, 16 k-points, spin-polarised, light settings): 25 s to 4.8 min each on 4 vCPUs (Intel Xeon).", "Our DFT code, PBEsol+U relaxation (14 atoms, 84 k-points, spin-polarised, 9 steps): 41 s on 16 vCPUs (Intel Xeon).", "Our DFT code, PBEsol+U single point with band energies, 3 runs (14 atoms, 180 k-points, spin-polarised): from 12 s (bands at 15 k-points) to 58 s (bands at 169 k-points) on 16 vCPUs, summing to 1.7 min.", "Our DFT code, PBEsol+U DFPT permittivity and Born charges with their ground state (14 atoms, 180 k-points, further k-points of its own for the field's response, spin-polarised): 4.0 min on 16 vCPUs (Intel Xeon).", "phonopy, phonon spectrum and thermal properties from given force constants (14 atoms): 4 s on 4 vCPUs (AMD EPYC).", "phonopy, phonon density of states from given force constants (14 atoms): 3 s on 4 vCPUs (AMD EPYC).", "Together these used 131 vCPU-hours."]}}